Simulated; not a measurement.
{"film": "amorphous In–Ga–Zn oxide (In:Ga:Zn = 1:2:1)", "defect": "an added water molecule", "series": "Water molecules in amorphous In–Ga–Zn oxide (In:Ga:Zn = 1:2:1), from site to site", "method": "Plane-wave PAW DFT in our DFT code, at the one k-point (¼, ¼, ¼) and at the film's own fixed lattice. r²SCAN found the structures, with the middle of a smooth cutoff at 330 eV in the searches and then at 540 eV. HSE06, DD-PBE0 and HISS are single points at those structures, at 510 eV. DD-PBE0 has 1/ε∞ = 0.287 of exact exchange, by the film's calculated ε∞, and HISS is a double range-separated hybrid. An even number of electrons was relaxed without spin, and then tested for a lower magnetic state in r²SCAN, but not in the hybrids. \"HSE06, relaxed\" is no single point, but has each structure converged again in HSE06. At each charge DFT relaxed starting structures about the site. Where a first round of those gave a form of the wanted sort, with an even number of electrons, a learned potential proposed more. The lowest form of that sort was taken, which needn't be the lowest in the cell. Where hops were searched, it then settled, step by step, into any lower minimum that it reaches with its charge kept, either over less than 0.2 eV or, if that minimum is no hop away, by a way no higher than its lowest hop. The film wasn't annealed about it. Only the neutral molecule was searched, whole or split into two hydroxyls. For those, each H in turn was also tried on every O within 6 Å of the chosen one, so they needn't be neighbours. The first starts lay within about 3.5 Å of the chosen O, and were followed wherever they relaxed to. No dispersion correction was added, which would lower a molecule's energy in the film. Its turning and rattling are treated as harmonic vibrations, which is crude in a wide void. A formation energy counts from the free molecule at rest. The edges are from a 2×2×2 mesh through Γ. Electrons that spread over more than a quarter of the atoms are the band's, and give no value. Atoms' charges and spins, lengths and harmonic wavenumbers are r²SCAN's, the last with all but the defect's own atoms held. A free energy adds the ideal gases, those atoms' modes and an O₂'s spin states, less the chosen O's three modes for each O of the film that those atoms include or replace, and no other change in the film's vibrations or edges. To see whether the glass itself had relaxed, each of r²SCAN's forms was undone and relaxed, which can miss a gain. A form one hop away wasn't, and may include one. It's the end of a hop that was recorded, and others may end lower. In, Ga and Zn count as bonded to O, F or N within 2.65, 2.35 and 2.5 Å, and to Cl within 0.35 more. Two anions are bonded within 2.1 Å, or 2.3 with Cl. A metal's count of O leaves out an added O₂. Its bond to O is broken or made if it passes that length by 0.15 Å on both sides. Coordinates are in Å from the middle of the defect's anions, or from the O that has most of a lone hole, as are a form's distances to the chosen site and to other forms. The film's change leaves out any atom that is added or taken out, with its bonds.", "film's_making": "The film is modelled by 8 cubic, periodic and stoichiometric cells of 171 atoms, with no surface and no hydrogen of their own. A learned potential cooled each from a melt, at 10 K/ps from 1,900 to 700 K, at no pressure. r²SCAN relaxed the cells to zero pressure, though a cube keeps a shear stress of about 1 GPa, and aged them: it put a vacancy (neutral, and +2) or a proton at each O, or a hydride beside each metal atom, relaxed, undid that and relaxed again, and kept any form that was over 0.04 eV lower with no O–O or metal–metal bond. A wider search can still find lower ones. A sputtered or ALD film isn't made so, and its structure may differ.", "known_errors": "At 30 sites of ten such defects in three compositions, r²SCAN's search was repeated with up to twice the starts and other random shakes. Of their 55 forms, 51 kept their energy within 0.05 eV. The other four differed by 0.3 to 0.5 eV (20 to 35% of r²SCAN's mean gap), two each way, so a search can miss a lower form. In cells four times as large, relaxed again in r²SCAN at the lower cutoff and with no new search, 55 formation energies moved by 0.13 eV, and 39 levels by 0.12 (root mean squares; both about 9% of that gap). Those of charged added O, of two holes and of two trapped electrons moved by up to 0.5. At the same structures, 16 r²SCAN levels differed in VASP by 0.04 eV, and 47 formation energies by 0.08 (root mean squares; 3 and 6% of that gap).", "lab_check": "No energy or level of this defect in an amorphous film was compared with a measurement, so those and their trends with composition are unchecked. In crystals, the enthalpies of making Zn(OH)₂, GaOOH and In(OH)₃ from their metals' oxides and water vapour were compared with measured ones, at 298 K and with r²SCAN's harmonic modes. HSE06's were 20% off (0.14 eV for each H₂O; a root mean square), within our bar of 0.2 eV, DD-PBE0's 19%, HISS's 18% and r²SCAN's 6%. HSE06's changes between metals were off by 97% of the measured changes (0.2 eV), which misses our bar of 50%, mostly as it binds GaOOH's water too weakly. The other hybrids' were about as far off, and r²SCAN's by 25%.", "cell": {"atoms": "In18 Ga36 Zn18 O99", "side_Å": 12.83, "film's_density_g/cm³": 5.66}, "site": "cell 3, site 139, an O that was chosen beside its cell's widest void", "cell's_gap_eV": {"r²SCAN": 1.67, "HSE06": 2.81, "DD-PBE0": 3.88, "HISS": 3.77, "HSE06, relaxed": 2.84}, "charges": [{"charge": "0", "starting_structures": "175", "it_is": "two hydroxyls", "its_anions": [{"atom": "O", "its_metals_(and_how_many_O_each_has)": "Ga at 2.06 Å (5 O), In at 2.19 Å (6 O), In at 2.39 Å (5 O)", "Bader_charge_e": -1.27}, {"atom": "O", "its_metals_(and_how_many_O_each_has)": "Ga at 1.90 Å (4 O), Zn at 2.20 Å (5 O), Zn at 2.32 Å (4 O)", "Bader_charge_e": -1.27}], "hydrogen": [{"nearest_O_Å": 0.976, "next_O_Å": 2.21, "between_those_O_Å": 3.0, "nearest_O's_metals": "Ga at 1.90 Å (4 O), Zn at 2.20 Å (5 O), Zn at 2.32 Å (4 O)", "other_H_Å": 2.093, "Bader_charge_e": 0.59}, {"nearest_O_Å": 0.969, "next_O_Å": 2.22, "between_those_O_Å": 2.61, "nearest_O's_metals": "Ga at 2.06 Å (5 O), In at 2.19 Å (6 O), In at 2.39 Å (5 O)", "other_H_Å": 2.093, "Bader_charge_e": 0.59}], "from_the_chosen_site_Å": 4.09, "film's_change": {"furthest_move": "O by 1.00 Å", "move_over_0.5_Å": "5 O and 1 Ga", "bonds_broken": "2 In–O and 1 Zn–O", "bonds_made": "3 Ga–O"}, "atoms_within_3.5_Å_xyz": "H -0.39 0.28 -0.78; H 0.63 0.46 1.04; O -0.94 0.29 -1.58; O 0.94 -0.29 1.58; O 1.26 -1.09 -1.32; O -0.91 2.04 1.17; O 0.96 2.24 -0.83; Zn 1.73 -1.93 0.35; Ga -0.49 -0.69 2.77; Ga 0.14 -1.00 -2.76; O -2.97 0.09 0.28; Ga -2.45 1.85 0.18; O -1.51 -1.91 1.90; In -2.67 -1.05 -1.55; In 0.16 2.09 -2.70; Zn 2.94 -0.30 -1.84", "its_own_atoms'_wavenumbers_cm⁻¹": [3701, 3562, 942, 857, 772, 706, 472, 403, 378, 288, 279, 248], "formation_energy_eV": {"r²SCAN": -1.25, "HSE06": -0.92, "DD-PBE0": -0.96, "HISS": -0.99, "HSE06, relaxed": -0.93}, "to_add_for_a_free_energy_eV": {"against": "0.01 bar of H₂O"}, "lowest_form_of_the_other_sort": {"it_is": "a whole molecule", "its_anions": [{"atom": "O", "its_metals_(and_how_many_O_each_has)": "Zn at 2.14 Å (5 O)", "Bader_charge_e": -1.28}], "hydrogen": [{"nearest_O_Å": 0.976, "next_O_Å": 1.98, "between_those_O_Å": 2.71, "nearest_O's_metals": "Zn at 2.14 Å (5 O)", "other_H_Å": 1.572, "Bader_charge_e": 0.61}, {"nearest_O_Å": 1.014, "next_O_Å": 1.57, "between_those_O_Å": 2.53, "nearest_O's_metals": "Zn at 2.14 Å (5 O)", "other_H_Å": 1.572, "Bader_charge_e": 0.63}], "from_the_chosen_site_Å": 2.59, "film's_change": {"furthest_move": "O by 0.38 Å"}, "atoms_within_3.5_Å_xyz": "O 0.00 0.00 0.00; H -0.13 -0.58 -0.77; H -0.10 0.94 -0.38; Zn 2.00 0.21 0.73; O -0.41 2.01 -1.48; In -0.44 -1.80 1.97; O -1.78 -0.98 -1.80; O -1.31 0.15 2.38; O 2.37 -1.25 -0.55; O 1.40 1.64 1.84; In -2.34 1.09 -1.43; O 1.63 -1.41 2.03; O 0.35 -3.08 0.37; Ga 0.32 1.09 -2.92; Ga -0.05 1.39 2.91; O 0.73 -0.64 -3.13; Ga -2.82 0.75 1.54; O -2.52 2.21 0.44; Ga -2.64 -2.07 -0.60; O -2.29 -2.35 1.18", "its_own_atoms'_wavenumbers_cm⁻¹": [3546, 2773, 1656, 1083, 718, 557, 348, 258, 212], "formation_energy_eV": {"r²SCAN": -0.33, "HSE06": 0.0, "DD-PBE0": -0.05, "HISS": -0.15, "HSE06, relaxed": 0.0}, "to_add_for_a_free_energy_eV": {"against": "0.01 bar of H₂O", "100 °C": 0.84}}}], "two_hydroxyls_over_the_whole_molecule_eV": {"r²SCAN": -0.92, "HSE06": -0.92, "DD-PBE0": -0.91, "HISS": -0.85, "HSE06, relaxed": -0.93}, "notes": ["At charge 0, the film doesn't go back once the defect is undone, but in r²SCAN stays 0.19 eV over where it began."], "note_on_the_runs": "A run of rough relaxations has up to four, with the time of all and the steps of the longest.", "run_times": ["rough r²SCAN relaxations of a search, in our DFT code, 47 runs (171 to 174 atoms): 183 to 2,209 s each on 4 vCPUs (AMD EPYC, Intel Xeon).", "relaxations with a learned potential, and not DFT (174 atoms): 6 s on one shared H100.", "r²SCAN relaxation and single point, in our DFT code, 3 runs (171 to 174 atoms): 152 to 511 s each on 8 vCPUs (AMD EPYC, Intel Xeon).", "single points in HSE06, DD-PBE0, HISS, with the search for lower states, in our DFT code, 2 runs (174 atoms): 41 to 60 s each on one H100.", "HSE06 relaxation and single point, in our DFT code, 2 runs (174 atoms): 24 to 39 s each on one H100.", "r²SCAN force constants by finite differences, in our DFT code, 3 runs (171 to 174 atoms): 384 to 2,099 s each on 8 vCPUs (AMD EPYC, Intel Xeon).", "the molecule H₂O in each method, with its modes, in our DFT code (3 atoms): 421 s on 8 vCPUs (Intel Xeon).", "rough r²SCAN relaxations of a search, in our DFT code (171 atoms): 50 s on 8 vCPUs (AMD EPYC).", "r²SCAN relaxation and single point, in our DFT code (171 atoms): 15 s on one H200.", "single points in HSE06, DD-PBE0, HISS, with the search for lower states, in our DFT code (171 atoms): 42 s on one H200.", "HSE06 relaxation and single point, in our DFT code (171 atoms): 29 s on one H200.", "single points in r²SCAN, HSE06, DD-PBE0, HISS, with the search for lower states, in our DFT code (171 atoms): 118 s on one H200.", "single points in HSE06, with the search for lower states, in our DFT code (171 atoms): 37 s on one H200."]}